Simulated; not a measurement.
{"formula": "Tl6TeO6", "space_group": "R-3", "property": "orbital make-up of the electronic states", "method": {"name": "r²SCAN, with Löwdin's projections of the states", "program": "our DFT code", "known_error": "In our tests on 61 crystals, our DFT code and VASP agreed within 0.05 eV on a centre and 1 point on a share nine times in ten, but another choice of orbitals often changes a share by 10 to 60% of itself, and typically moves a centre by 0.1 eV, or by 0.3 for an early metal's d and 0.7 for a metal's p."}, "notes": ["Our DFT code projects the states on free atoms' orbitals, made orthogonal by Löwdin's method, and our own script averages over energy, so counts and shares are approximate.", "A shell's centre is the mean energy of the middle 80% of its filled states, over all its element's atoms, and its marks are the means around their 10% and 90% points. Its count includes its share of the bonds, so a formally empty shell has one too.", "What a shell has below the lowest energy that is counted, as in the 2s bands of N, O and F, is left out, so its count can be short.", "Energies are from the valence-band top, and states are counted down to −12 eV, or −17 for Tl 6s and Te 5s. A shell may have gaps between its marks, so its centre is a mean and needn't be a level. Weight in a distant band can pull a mark far out, and the centre too.", "The shares of the highest filled and the lowest empty state are means over any states that are degenerate with them. Those within 0.3 eV can differ, since a flatter band nearby can outweigh that state.", "The rest of the states lies in shells that aren't named, such as most elements' outer s, or in no orbital, as between the atoms.", "These states are calculated without spin–orbit coupling, which would split Te 5p and Tl 6p.", "The remaining notes are on the crystal's structure and ground state.", "The gap in r²SCAN is typically 20 to 30% too narrow, by our tests."], "caution": "The crystal's structure or ground state is in some doubt; see the notes after the results.", "structure": {"cell": {"a": 9.647, "c": 9.426}, "sites": [["Tl", "18f", 0.0507, 0.2364, 0.6707], ["Te", "3a", 0, 0, 0], ["O", "18f", 0.1657, 0.1654, 0.8809]], "relaxed_in": "r²SCAN", "starting_structure": "a calculated one from the Materials Project"}, "values": {"filled_shells": {"Tl 6s": {"electrons_per_atom": 1.7, "centre_eV": -3.51, "lower_mark_eV": -5.8, "upper_mark_eV": -0.4}, "Tl 6p": {"electrons_per_atom": 0.8, "centre_eV": -2.96, "lower_mark_eV": -6.2, "upper_mark_eV": -0.7}, "Te 5s": {"electrons_per_atom": 0.7, "centre_eV": -9.32, "lower_mark_eV": -10.4, "upper_mark_eV": -8.5}, "Te 5p": {"electrons_per_atom": 1.3, "centre_eV": -5.08, "lower_mark_eV": -5.7, "upper_mark_eV": -4.1}, "O 2p": {"electrons_per_atom": 4.9, "centre_eV": -2.38, "lower_mark_eV": -5.7, "upper_mark_eV": -0.6}}, "shares_within_0.3_eV_of_the_valence_band_top_percent": {"O 2p": 56, "Tl 6s": 36, "Tl 6p": 6, "the rest": 2}, "shares_within_0.3_eV_of_the_conduction_band_bottom_percent": {"Tl 6p": 69, "O 2p": 12, "Tl 6s": 7, "Te 5p": 1, "Te 5s": 1, "the rest": 10}, "shares_of_the_highest_filled_state_percent": {"O 2p": 56, "Tl 6s": 37, "Tl 6p": 5, "the rest": 1}, "shares_of_the_lowest_empty_state_percent": {"Tl 6p": 70, "O 2p": 13, "Tl 6s": 6, "Te 5p": 1, "the rest": 10}}, "ground_state": {"method": "r²SCAN", "program": "our DFT code", "energy_above_hull_meV_per_atom": 0, "magnetic_order": "none"}, "notes_on_the_results": {"notes": ["The remaining notes are on the crystal's structure and ground state.", "The crystal's relaxation moved far from the starting structure."]}, "run_times": {"this_property": ["Our DFT code, r²SCAN single point with density of states (13 atoms, 4×4×4 k-mesh, 9×9×9 k-mesh for the density of states): 14 s on 16 vCPUs (AMD EPYC)."]}}